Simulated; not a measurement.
{"series": "dissociative adsorption, as the site changes (reaction: H₂O(g) → OH* + H*; crystal: GaN; face: (10-10); cover of the other sites: none)", "what_changes": "the site", "about": "These values are gathered from the members' own records, and the series may have further members that aren't given here. A pair of members is compared in the methods that have both. The methods disagree on it if two put it in opposite orders, each by more than any stated margin, and it's otherwise too close to tell if one is within that margin. Signs are counted likewise. A percentage is null where the mean size is within the margin. Agreement between methods doesn't show that they're right.", "quantities": [{"quantity": "the reaction energy, in eV", "methods_and_checks": ["Plane-wave PAW DFT on slabs in the DFT code, with no zero-point terms. A learned potential proposed the structures, r²SCAN+rVV10 converged them, and any other method is a single point on those. This sort of step missed our check against measurements. Against 3 measured activation energies of hydrides' and HCl's sticking on Si(001) and Ge(001), with zero-point terms added and the lowest of our mechanisms for each, r²SCAN+rVV10 was off by 0.33 eV on average (98% of their mean size), and too low in each. On the same structures the error was 0.26 eV (77%) in HSE06-D3(BJ), 0.21 eV (62%) in rev-vdW-DF2, 0.19 eV (57%) in RPBE. An apparent activation energy of sticking is only a rough measure of the saddle's energy from the gas. RPBE has no dispersion term, so can put a state that dispersion binds, as it does a large adsorbed molecule, far too high. The methods' agreement is therefore also counted without it."], "members": [{"member": "at two bonded surface atoms (bare Ga and bare N)", "note": "Its own record lists a doubt.", "r²SCAN+rVV10": -2.51, "HSE06-D3(BJ)": -2.48, "rev-vdW-DF2": -2.27, "RPBE": -1.92, "ωB97M-V": -2.53}, {"member": "at two top atoms that face each other across a trough (bare Ga and bare N)", "r²SCAN+rVV10": -2.14, "HSE06-D3(BJ)": -2.09, "rev-vdW-DF2": -1.93, "RPBE": -1.55, "ωB97M-V": -2.16}], "agreement": {"margin": 0.03, "all methods but RPBE": {"on_each_member's_sign": {"agree": 2, "disagree": 0}, "on_each_pair's_order": {"agree": 1, "disagree": 0}}, "all methods": {"on_each_member's_sign": {"agree": 2, "disagree": 0}, "on_each_pair's_order": {"agree": 1, "disagree": 0}}, "HSE06-D3(BJ) against r²SCAN+rVV10": {"on_each_member's_sign": {"agree": 2, "disagree": 0}, "on_each_pair's_order": {"agree": 1, "disagree": 0}, "mean_difference": 0.04, "mean_absolute_difference_as_percent_of_the_mean_size": 1.7, "mean_absolute_difference_in_changes_between_members_as_percent_of_their_mean_size": 5.4}, "rev-vdW-DF2 against r²SCAN+rVV10": {"on_each_member's_sign": {"agree": 2, "disagree": 0}, "on_each_pair's_order": {"agree": 1, "disagree": 0}, "mean_difference": 0.225, "mean_absolute_difference_as_percent_of_the_mean_size": 9.7, "mean_absolute_difference_in_changes_between_members_as_percent_of_their_mean_size": 8.1}, "ωB97M-V against r²SCAN+rVV10": {"on_each_member's_sign": {"agree": 2, "disagree": 0}, "on_each_pair's_order": {"agree": 1, "disagree": 0}, "mean_difference": -0.02, "mean_absolute_difference_as_percent_of_the_mean_size": 0.9, "mean_absolute_difference_in_changes_between_members_as_percent_of_their_mean_size": 0.0}, "RPBE against r²SCAN+rVV10": {"on_each_member's_sign": {"agree": 2, "disagree": 0}, "on_each_pair's_order": {"agree": 1, "disagree": 0}, "mean_difference": 0.59, "mean_absolute_difference_as_percent_of_the_mean_size": 25.4, "mean_absolute_difference_in_changes_between_members_as_percent_of_their_mean_size": 0.0}}}]}